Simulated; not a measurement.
{"formula": "Y4GaTe2Se", "space_group": "P2/m", "property": "orbital make-up of the electronic states", "method": {"name": "r²SCAN+rVV10, with Löwdin's projections of the states", "program": "our DFT code", "known_error": "In our tests on 61 crystals, our DFT code and VASP agreed within 0.05 eV on a centre and 1 point on a share nine times in ten, but another choice of orbitals often changes a share by 10 to 60% of itself, and typically moves a centre by 0.1 eV, or by 0.3 for an early metal's d and 0.7 for a metal's p."}, "notes": ["Our DFT code projects the states on free atoms' orbitals, made orthogonal by Löwdin's method, and our own script averages over energy, so counts and shares are approximate.", "A shell's centre is the mean energy of the middle 80% of its filled states, over all its element's atoms, and its marks are the means around their 10% and 90% points. Its count includes its share of the bonds, so a formally empty shell has one too.", "Energies are from the Fermi level, and states are counted down to −17 eV. A shell may have gaps between its marks, so its centre is a mean and needn't be a level. Weight in a distant band can pull a mark far out, and the centre too.", "Densities of states are of both spins, and are converged to about 5%, except beside narrow peaks and in dips. Those at the Fermi level are averaged over about 0.1 eV, so beside a steep edge they take in its tail.", "The rest of the states lies in shells that aren't named, such as most elements' outer s, or in no orbital, as between the atoms. Most metals' empty p shells aren't projected on, so their neighbours' counts and shares take in part of that weight.", "The d shell of Y is wide enough to take in part of the neighbours' states, so its weight in the filled states and at the Fermi level can be too high.", "These states are calculated without spin–orbit coupling, which would split Se 4p and Te 5p."], "values": {"filled_shells": {"Y 4d": {"electrons_per_atom": 2.1, "centre_eV": -2.94, "lower_mark_eV": null, "upper_mark_eV": -0.5}, "Ga 4s": {"electrons_per_atom": 1.2, "centre_eV": -6.14, "lower_mark_eV": -6.8, "upper_mark_eV": -4.6}, "Ga 4p": {"electrons_per_atom": 2.6, "centre_eV": -1.25, "lower_mark_eV": -3.4, "upper_mark_eV": -0.6}, "Te 5s": {"electrons_per_atom": 1.6, "centre_eV": -12.45, "lower_mark_eV": -12.8, "upper_mark_eV": -11.9}, "Te 5p": {"electrons_per_atom": 4.5, "centre_eV": -4.07, "lower_mark_eV": -5.3, "upper_mark_eV": -2.9}, "Se 4p": {"electrons_per_atom": 4.6, "centre_eV": -4.87, "lower_mark_eV": -5.7, "upper_mark_eV": -3.8}}, "states_at_the_fermi_level_per_eV_per_atom": 0.35, "mean_states_per_eV_per_atom_in_ranges_from_the_fermi_level": {"−1.5 to 0 eV": 0.5, "−0.3 to 0 eV": 0.3, "0 to 0.3 eV": 0.38, "0 to 1.5 eV": 0.5}, "shares_at_the_fermi_level_percent": {"Y 4d": 76, "Ga 4p": 11, "Te 5p": 6, "Se 4p": 2, "the rest": 5}, "states_at_the_fermi_level_per_eV_per_atom_of_its_element": {"Y 4d": 0.54, "Ga 4s": 0.003, "Ga 4p": 0.32, "Te 5s": 0.003, "Te 5p": 0.085, "Se 4p": 0.043}}, "structure": {"cell": {"a": 7.306, "b": 4.199, "c": 7.436, "beta": 108.89}, "sites": [["Y", "2m", 0.2489, 0, 0.777], ["Y", "2n", 0.2334, 0.5, 0.2232], ["Ga", "1a", 0, 0, 0], ["Te", "1f", 0, 0.5, 0.5], ["Te", "1g", 0.5, 0, 0.5], ["Se", "1e", 0.5, 0.5, 0]], "relaxed_in": "r²SCAN+rVV10", "starting_structure": "a calculated one from the Alexandria database"}, "ground_state": {"method": "r²SCAN+rVV10", "program": "our DFT code", "energy_above_hull_meV_per_atom": 5, "magnetic_order": "none"}, "notes_on_the_results": {"notes": ["Part of Y 4d lies far down, among the s bands, which pull its lower mark down to −8.2 eV, so that isn't given as a value.", "Within 1.5 eV of the Fermi level the density of states, per eV and atom and averaged over about 0.1 eV, is highest (0.86) at −1.00 eV. It stays above half of that from −1.58 to −0.78 eV, which reaches beyond those 1.5 eV. Within 1.5 eV of the Fermi level it is lowest (0.22) at −0.35 eV."]}, "run_times": {"this_property": ["Our DFT code, r²SCAN+rVV10 single point with density of states (8 atoms, 225 k-points, 1,600-point k-mesh for the density of states): 40 s on 16 vCPUs (AMD EPYC)."]}}